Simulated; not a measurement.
{"formula": "Na2Sc2VO6", "space_group": "C2/m", "property": "band gap", "method": {"name": "HSE06, without phonons or spin–orbit coupling", "program": "dft", "known_error": "In our tests on seven magnetic oxides of Ti or V, HSE06's gap was 0.9 to 2.2 eV wider than the measured one."}, "notes": ["The least direct gap is taken within one spin.", "HSE06's band edges were sought on its k-mesh, at points where the ground state's bands lie at or near their edges, and where its own levels pointed to a narrower gap. So a place that symmetry doesn't fix is usually taken from those bands, and is only rough.", "Excitations within a partly filled d shell can absorb light far below this gap.", "Coordinates of k are in the reciprocal axes of the conventional cell.", "The remaining notes are on the crystal's structure and ground state.", "r²SCAN+U can choose the wrong magnetic order, or give one to a crystal that really has none.", "A U can give moments to a compound with one d electron that really has none, as it does the metal SrVO₃, and VO₂, whose ions really pair."], "caution": "The crystal's structure or ground state is in some doubt; see the notes after the results.", "values": {"band_gap_eV": 3.07, "gap_type": "indirect", "valence_top_at": "near k = (0.23, 1, 0.33)", "conduction_bottom_at": "zone-boundary point k = (0.5, 0.5, −0.5)", "least_direct_gap_eV": 3.12, "least_direct_gap_at": "near k = (0.24, 1, 0.39)", "sizes_of_the_largest_moments_within_atomic_spheres_μB": {"V": 0.79}}, "structure": {"cell": {"a": 5.324, "b": 9.231, "c": 5.712, "beta": 106.64}, "sites": [["Na", "4g", 0, 0.1653, 0], ["Sc", "4h", 0, 0.3324, 0.5], ["V", "2c", 0, 0, 0.5], ["O", "4i", 0.239, 0, 0.3149], ["O", "8j", 0.217, 0.1629, 0.6937]], "relaxed_in": "r²SCAN+U (U = 1 eV on V)", "starting_structure": "a calculated one from the Alexandria database"}, "ground_state": {"method": "r²SCAN+U", "program": "dft", "energy_above_hull_meV_per_atom": 81, "band_gap_eV": 1.42, "magnetic_order": "ferromagnetic", "kind_of_order_is_decided_in_this_method": false}, "notes_on_the_results": {"notes": ["Both edges belong to the majority spin.", "The remaining notes are on the crystal's structure and ground state.", "The magnetic order is undecided, since the lowest states are too close to rank with confidence.", "The gap depends on the order: in r²SCAN+U and on the same k-points, another state, with opposed spins and no net moment, has a gap that is 0.08 eV wider."]}, "run_times": {"this_property": ["HSE06 single point with band energies (11 atoms, 4×4×4 k-mesh, bands at 2 k-points, spin-polarised): 26 s on 16 vCPUs (AMD EPYC)."]}}